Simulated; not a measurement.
{"formula": "Ca3ScTa3N8", "space_group": "R-3m", "property": "refractive index and optical absorption", "method": {"name": "r²SCAN by independent particles, moved to HSE06's gap, without excitons, local fields, phonons or spin–orbit coupling", "program": "dft"}, "notes": ["Optical spectrum by independent particles, in the DFT code with r²SCAN, without excitons, local fields, phonons or spin–orbit coupling. Every transition is moved up by 0.55 eV, which makes the least direct gap 0.67 eV, as in HSE06. That is also its band gap."], "caution": "Some of these results are doubtful; see the notes after them.", "values": {"refractive_index_at_589_nm": null, "onset_of_direct_absorption_at_1_per_μm_eV": null}, "structure": {"cell": {"a": 6.303, "c": 16.726}, "sites": [["Ca", "9d", 0.5, 0, 0.5], ["Sc", "3a", 0, 0, 0], ["Ta", "9e", 0.5, 0, 0], ["N", "6c", 0, 0, 0.2623], ["N", "18h", 0.1609, 0.8391, 0.6007]], "relaxed_in": "r²SCAN", "starting_structure": "a calculated one from the Alexandria database"}, "ground_state": {"method": "r²SCAN", "program": "dft", "energy_above_hull_meV_per_atom": 83, "magnetic_order": "none"}, "notes_on_the_results": {"notes": ["The unshifted direct gap is under 0.15 eV. The dipoles grow as one over that gap, and a shift doesn't shrink them, so the absorption near the edge can be far too high. So none of the figures in these notes is given as a value.", "The transition across r²SCAN's least direct gap, at Γ, is forbidden or nearly so: its Kane energy 2|p|²/m is under 0.01 eV. The first one at that point whose mean Kane energy is 1 eV or more lies 1.01 eV higher.", "Averaged over polarisations, absorption reaches 1 per μm (10⁴ cm⁻¹) at 1.67 eV, which is 1.00 eV above the band gap of 0.67 eV, and 10 per μm at 2.22 eV. At 589 nm (2.10 eV) it is 5.4 per μm. Direct absorption that is under 1 per μm, but can still matter in a thick piece, begins at the least direct gap of 0.67 eV.", "Some polarisation reaches 1 per μm at 1.63 eV, and at 1.95 eV all of them do, a spread of 0.31 eV. By axis, it is first reached at 1.63 eV across c and 1.95 eV along c.", "Up to 8 eV, the mean ε₂, smoothed by 0.1 eV, has a peak of 11 at 3.8 eV.", "With the ions held, the mean permittivity is 8.72 in the static limit, for a long-wave index of 2.95 and a birefringence of 0.377. At 589 nm the mean refractive index is 3.61 (3.73 across c and 3.35 along c), with a birefringence of 0.374. That photon's energy lies above the direct gap, so the index there is the real part of a complex one, and can change fast with the wavelength. The mean index doesn't rise from 656 nm to 486, where it is 3.41 and 3.37, so it has no Abbe number.", "Sunlight (AM1.5G) offers 61.1 mA/cm² above the band gap of 0.67 eV, of which a film 500 nm thick on a mirror, with no reflection at its front, absorbs 29.0. With only the radiative loss of a perfect absorber with that gap, the film's efficiency would be 10.1%.", "The shift exceeds the gap that it corrects, so the strength of the absorption near the edge is uncertain.", "The remaining notes are on the crystal's structure and ground state.", "In r²SCAN, a gap as narrow as this crystal's is often half the real one, or less."], "on_the_method": {"known_error": "Our tests don't cover a spectrum that fails its checks."}}, "run_times": {"this_property": ["HSE06 single point with band energies, 2 runs (15 atoms, 108 k-points, bands at 3 k-points): 36 to 38 s each on 16 vCPUs (AMD EPYC).", "HSE06 single point (15 atoms, 108 k-points): 23 s on 16 vCPUs (AMD EPYC).", "r²SCAN single point with independent-particle optics (15 atoms, 6×6×6 k-mesh, 138 bands, k·p interpolation between the k-points): 59 s on 4 vCPUs (AMD EPYC).", "r²SCAN single point with independent-particle optics (15 atoms, 6×6×6 k-mesh, 1 k-point for the optics, 53 empty bands): 19 s on 4 vCPUs (AMD EPYC).", "Together these used 31 vCPU-minutes."]}}